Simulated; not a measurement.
{"formula": "EuLuCuS3", "space_group": "Cmcm", "property": "Bader charges", "method": {"name": "r²SCAN, with Bader's analysis of the density", "program": "our DFT code", "known_error": "In our tests on over 100 crystals, our DFT code's and VASP's mean charges of an element differed by 0.01 e in the median, and by about 0.3 e at most, in perchlorates, where our DFT code's match a calculation with all the electrons."}, "notes": ["A Bader charge is not an oxidation state: in a salt it's usually smaller, and in an alloy it also counts how the atoms share the space.", "Our own script averages the atoms' charges, and gives any maximum of the density on a bond between two like atoms of a non-metal or metalloid to those atoms.", "The remaining notes are on the crystal's structure and ground state.", "r²SCAN can make the volume of a compound of divalent Eu 5% too small.", "r²SCAN puts europium's filled 4f states too high, so the real gap may be much wider than r²SCAN's.", "r²SCAN can choose the wrong magnetic order, or give one to a crystal that really has none."], "caution": "The crystal's structure or ground state is in some doubt; see the notes after the results.", "structure": {"cell": {"a": 3.863, "b": 12.779, "c": 9.981}, "sites": [["Eu", "4c", 0, 0.2504, 0.25], ["Lu", "4a", 0, 0, 0], ["Cu", "4c", 0, 0.5269, 0.25], ["S", "4c", 0, 0.9225, 0.25], ["S", "8f", 0, 0.3631, 0.5664]], "relaxed_in": "r²SCAN", "starting_structure": "a calculated one from the Materials Project"}, "values": {"mean_charges_e": {"Eu": 1.51, "Lu": 1.95, "Cu": 0.39, "S": -1.28}, "mean_basin_volumes_Å3": {"Eu": 19.7, "Lu": 13.4, "Cu": 12.6, "S": 25.8}}, "ground_state": {"method": "r²SCAN", "program": "our DFT code", "energy_above_hull_meV_per_atom": 0, "magnetic_order": "ferromagnetic", "kind_of_order_is_decided_in_this_method": false}, "notes_on_the_results": {"notes": ["The remaining notes are on the crystal's structure and ground state.", "The magnetic order is undecided, since the lowest states are too close to rank with confidence."]}, "run_times": {"this_property": ["Our DFT code, r²SCAN single point with Bader charges (12 atoms, 160 k-points, spin-polarised): 54 s on 4 vCPUs (AMD EPYC)."]}}